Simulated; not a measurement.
{"formula": "Zr3O3N2", "space_group": "Cmcm", "property": "point defect", "of": {"defect": "Ni on Zr's site", "site": ["Zr", "4c", 0, 0.1909, 0.25]}, "method": {"name": "r²SCAN supercell at one k-point, searched from several starting structures in PBEsol, corrected for its size, and set against HSE06's band edges", "program": "VASP 6.6.1, with our DFT code for the band edges and the permittivity, and pydefect 0.10.1 for the correction", "known_error": "Twenty-nine levels of Ti to Cu, nearly all in tetrahedral semiconductors, were 0.2 eV from measured ones on average, but both in gaps of over 3.5 eV were 0.8 too high; formation energies were 0.5 eV off for Schottky and Frenkel pairs, nearly all in halides, and a like calculation of neutral oxygen vacancies was 0.8 eV off."}, "notes": ["N₂ and O₂ are taken as no richer than at 1000 K and 1 bar, and all else is at 0 K.", "The remaining notes are on the crystal's structure and ground state.", "The gap in r²SCAN is typically 20 to 30% too narrow, by our tests."], "caution": "Some of these results are doubtful; see the notes after them.", "structure": {"cell": {"a": 4.048, "b": 10.643, "c": 10.646}, "sites": [["Zr", "4c", 0, 0.1909, 0.25], ["Zr", "8f", 0, 0.1434, 0.5577], ["O", "4c", 0, 0.753, 0.25], ["O", "8f", 0, 0.0436, 0.1156], ["N", "8f", 0, 0.2987, 0.0789]], "relaxed_in": "r²SCAN", "starting_structure": "a calculated one from the Materials Project"}, "values": {"host_band_gap_eV": 4.08, "stable_charges": [1, 0, -1, -2, -3, -4], "transition_levels": [{"charges": "+1/0", "above_valence_band_eV": 0.59, "below_conduction_band_eV": 3.48}, {"charges": "0/-1", "above_valence_band_eV": 0.89, "below_conduction_band_eV": 3.19}, {"charges": "-1/-2", "above_valence_band_eV": 1.64, "below_conduction_band_eV": 2.44}, {"charges": "-2/-3", "above_valence_band_eV": 3.84, "below_conduction_band_eV": 0.24}, {"charges": "-3/-4", "above_valence_band_eV": 4.04, "below_conduction_band_eV": 0.04}], "formation_energy_with_fermi_level_at_valence_band_top_eV": {"+2": 5.9, "+1": 5.72, "0": 6.32, "-1": 7.2, "-2": 8.84, "-3": 12.68, "-4": 16.72}, "formation_energy_with_fermi_level_in_mid_gap_eV": 4.76, "growth_for_these_energies": {"favours_the_defect": "most", "chemical_potentials_from_elements_at_0_K_eV": {"Ni": 0.0, "Zr": -2.9}, "in_equilibrium_with": ["the phases into which the crystal would decompose, in its place", "N₂ gas at 1000 K and 1 bar", "elemental Ni", "solid ZrO₂ from the Materials Project", "solid Zr₂ON₂ from the Materials Project"]}, "unpaired_electrons": {"+1": 3, "0": 2, "-1": 1, "-2": 2, "-3": 1, "-4": 0}, "capture_of_a_carrier": {"charge_before": -1, "captures": "electron", "zero_phonon_line_eV": 2.44, "relaxation_energy_eV": 0.89, "mean_phonon_energy_meV": 67, "huang_rhys_factor": 13.3, "classical_barrier_to_nonradiative_capture_eV": 0.67, "emission_peak_if_radiative_eV": 1.55, "emission_width_at_300_K_eV": 0.62}}, "ground_state": {"method": "r²SCAN", "program": "our DFT code", "energy_above_hull_meV_per_atom": 7, "magnetic_order": "none"}, "notes_on_the_results": {"notes": ["Charges from +2 to −4 were calculated, in a supercell of 80 atoms whose images lie 10.6 Å apart. There, at one mean-value k-point, away from Γ, VASP relaxed 36 defect structures with PBEsol, and then, with r²SCAN, the best at each charge that the defect held. A relaxation stops, often at its first step in the second functional, once it is predicted to gain under 4 meV more in the first or 8 meV in the second, and that gain is counted. One that runs out of steps may have up to 50 meV left. The size correction (after Kumagai and Oba) uses a static permittivity of 13 to 25 by axis. Of two sites it is on the one that is lowest at a charge of −2, by 0.05 eV in PBEsol. Its other charges were started only there, and on another site its levels may differ.", "Aligned by the mean electrostatic potential, HSE06's valence-band top lies 0.53 eV below r²SCAN's, and its conduction-band bottom 0.30 eV above r²SCAN's, whose gap is 3.25 eV with the supercell's settings. Unless it is said below, a deep level stays put while those edges move, so its depth changes by that edge's shift.", "At a charge of −2, with two unpaired electrons and 85% of the atoms' spin on one Ni, it has 4 O at 2.10 to 2.29 Å and 2 N at 2.15 Å, where Zr had 4 O at 2.13 Å and 2 N at 2.15 Å. At a charge of −3, with one unpaired electron and 85% of the atoms' spin on one Ni, it has 2 N at 1.94 Å and 2 O at 2.11 to 2.16 Å, where Zr had 4 O at 2.13 Å and 2 N at 2.15 Å (of which 2 O are now 3.15 Å away), and lies 1.1 Å off the site. At a charge of −1, with one unpaired electron and 78% of the atoms' spin on one Ni, it has 4 O at 1.97 to 2.32 Å and 2 N at 2.01 Å, where Zr had 4 O at 2.13 Å and 2 N at 2.15 Å. At a charge of 0, with two unpaired electrons and 67% of the atoms' spin on one Ni, it has 2 N at 1.91 Å and 4 O at 2.02 to 2.28 Å, where Zr had 4 O at 2.13 Å and 2 N at 2.15 Å. At a charge of −4, it has 2 N at 1.87 Å and 1 O at 2.22 Å, where Zr had 4 O at 2.13 Å and 2 N at 2.15 Å (of which 3 O are now 2.48 to 3.45 Å away), and lies 1.5 Å off the site.", "These energies put the crystal 7 meV per atom above its competing phases of other formulas, which is within the functional's error, so it is taken as level with them, which narrows the chemical potentials' range or fixes them.", "At a charge of −1 the defect can capture an electron from the conduction-band bottom, which frees 2.44 eV. The atoms then move, by 1.8 amu^½ Å in mass-weighted distance, and give 0.89 eV to phonons, so the emission peaks at 1.55 eV. Of that relaxation, 0.26 eV is the correction for the cell's size, mostly for the ions' polarisation beyond it. The motion and its forces are only those within the cell. By the forces that set off that motion, the phonons' mean energy is 67 meV, and so the Huang–Rhys factor is 13. That makes the band 0.58 eV wide at half its height in the cold, and 0.62 eV at 300 K. The two states' parabolas cross 0.67 eV up, which is the classical barrier to capture without light. Any error in HSE06's gap passes into these energies. Stiff modes rule the phonons' mean energy, so the Huang–Rhys factor is a lower bound. This isn't the light of a transition within Ni's own d or f shells, which wasn't calculated. In our tests in GaN, this method's emission peaks were 0.15 to 0.9 eV too low.", "Where Ni has a partly filled d or f shell, its levels are less sure, since r²SCAN misplaces such a shell. That near the conduction-band bottom, and at so high a charge, (−2/−3) and (−3/−4) may not lie in the gap at all, given the error of the correction for the cell's size.", "At a charge of +2, where it isn't stable, the last carriers may be the band's own, which only so small a cell holds near the defect. The size correction reaches 1.9 eV, so the energy at a charge of −4 is less sure. The level (−2/−3) lies inside r²SCAN's own conduction band, and would leave the gap if it moved with that edge to HSE06's. The level (−3/−4) lies inside r²SCAN's own conduction band, and would leave the gap if it moved with that edge to HSE06's. The charge −3 is stable by only 0.10 eV, which is within this method's error, so it may not be stable at all. Its structure at a charge of +1 isn't described here, and may differ by bonds that are broken or made. Only the nearest neighbours are listed, so longer bonds may be left out. HSE06 often makes so wide a gap too narrow, by a few tenths of an eV or, in the widest, by over 2 eV, so levels may lie further from one edge or both than is given, and one just inside the true gap may be missed. The edges' error also passes into the formation energies of charged states, and of those with a shallow or localised carrier.", "Another form of this crystal is 4 meV per atom lower, so this one may be unstable to a distortion that this supercell can't hold."]}, "run_times": {"this_property": ["Our DFT code, r²SCAN single point (16 atoms, 48 k-points): 5 s on 4 vCPUs (AMD EPYC 9R45).", "Our DFT code, HSE06 single point with band energies (16 atoms, 24 k-points, bands at 2 k-points): 43 s on 16 vCPUs (Intel Xeon).", "Our DFT code, r²SCAN single point with band energies (16 atoms, 96 k-points, bands at 4 k-points): 10 s on 4 vCPUs (AMD EPYC 9R45).", "Our DFT code, r²SCAN DFPT Γ-point phonons, permittivity and Born charges with their ground state (16 atoms, 48 k-points, further k-points of its own for the field's response): 45 s on 16 vCPUs (AMD EPYC).", "pydefect, finite-size charge corrections, 51 runs: 2 to 4 s each on 4 vCPUs, summing to 2.0 min.", "Its runs, timed or not, include those on the perfect crystal, and any on an element, but not those behind its hull of competing phases."]}}